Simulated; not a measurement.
{"formula": "Hf3Pd4Ge2Si2", "space_group": "Immm", "property": "electric field gradients and quadrupole couplings", "method": {"name": "r²SCAN", "program": "our DFT code", "known_error": "In our tests on 74 crystals, 83 quadrupole couplings of various elements lay typically 10% from the measured ones, and within 25% four times in five, though small ones can be far off."}, "notes": ["The gradients are for atoms at rest. Vzz is the tensor's principal value of largest size. A coupling is the size of eQVzz/h, for the isotope's tabulated quadrupole moment Q (Stone, IAEA, INDC(NDS)-0833, 2021). A site's number counts its element's sites in the structure's order.", "Spin–orbit coupling is left out, which can move the gradients at and beside Hf. In our tests it moved some heavy elements' by next to nothing, and Bi's in Bi₂Se₃ by over half.", "The gradient at Pd is what is left of large parts that cancel. In our repeats of gradients over 0.3 × 10²¹ V/m² that passed our other checks, our DFT code's and VASP's sizes differed by over a quarter at 3 of 36 sites of Pd and 12 of 55 of Pt."], "caution": "Some of these results are doubtful; see the notes after them.", "structure": {"cell": {"a": 3.981, "b": 6.797, "c": 13.224}, "sites": [["Hf", "2a", 0, 0, 0], ["Hf", "4j", 0.5, 0, 0.3767], ["Pd", "8l", 0, 0.2967, 0.3219], ["Ge", "4h", 0, 0.1946, 0.5], ["Si", "4i", 0, 0, 0.2134]], "relaxed_in": "r²SCAN", "starting_structure": "a calculated one from the Open Quantum Materials Database"}, "values": {"sites": {"Hf1": {"Vzz_1e21_V_per_m2": -7.05, "asymmetry": 0.55, "isotope": "177Hf", "quadrupole_coupling_size_MHz": 575, "highest_NQR_line_MHz": 119}, "Hf2": {"Vzz_1e21_V_per_m2": -10.4, "asymmetry": 0.8, "isotope": "177Hf", "quadrupole_coupling_size_MHz": 850, "highest_NQR_line_MHz": 170}, "Pd": {"Vzz_1e21_V_per_m2": 2.03, "asymmetry": 0.93, "isotope": "105Pd", "quadrupole_coupling_size_MHz": 32.4, "highest_NQR_line_MHz": 8.68}, "Ge": {"Vzz_1e21_V_per_m2": 8.62, "asymmetry": 0.24, "Vzz_axis": "along b (towards a neighbouring Ge)", "isotope": "73Ge", "quadrupole_coupling_size_MHz": 40.9, "highest_NQR_line_MHz": 6.78}, "Si": {"Vzz_1e21_V_per_m2": -1.73, "asymmetry": 0.36}}}, "ground_state": {"method": "r²SCAN", "program": "our DFT code", "energy_above_hull_meV_per_atom": 53, "magnetic_order": "none"}, "notes_on_the_results": {"notes": ["By Löwdin's projections, Ge's p orbital along the axis of Vzz holds 0.93 electrons, and the two across it 1.12 each on average. These counts move charge from anions to cations, so they compare only between sites with like neighbours, and to about 0.03 electron. In our tests an imbalance of under 0.2 electron followed the gradient poorly.", "At Hf1, Hf2, Pd and Si, a coarser mesh of k-points may change the gradient by up to a quarter, or by 0.04 × 10²¹ V/m² where it is small.", "Where the asymmetry is near 1, Vzz's sign and axis say little."]}, "run_times": {"this_property": ["Our DFT code, r²SCAN single point with electric field gradients (11 atoms, 1,080 k-points): 12 s on 16 vCPUs (AMD EPYC).", "Our DFT code, r²SCAN single point with electric field gradients (11 atoms, 540 k-points): 51 s on 4 vCPUs (Intel Xeon).", "Our DFT code, r²SCAN single point (11 atoms, 540 k-points): 56 s on 4 vCPUs (Intel Xeon).", "Together these used 10 vCPU-minutes."]}}